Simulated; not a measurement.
{"formula": "K6IBr5", "space_group": "C2/m", "property": "lattice thermal conductivity", "of": {"temperature_K": 300}, "method": {"name": "the phonons' Boltzmann equation with three-phonon, four-phonon and isotope scattering, and wave-like tunnelling between branches, on forces from r²SCAN+rVV10", "program": "The DFT code, phono3py 4.13 and FourPhonon 1.3, with our own scripts for the force constants", "known_error": "In our tests near 300 K, some in PBEsol, crystals that were too anharmonic for this method or had imaginary modes came out at 0.3 to 4 times the measured value."}, "notes": ["I and Br are ordered here on sites with like surroundings, over which a real sample may mix them at random. The conductivity is the ordered model's. Scattering by disorder is left out, so the disordered alloy's may be several times lower, above all where it mixes unlike masses.", "An element's sites are numbered in the order in which the structure lists them.", "Wavevectors q are in the reciprocal axes of the conventional cell. After ≡ comes the shortest equivalent one.", "The values leave out spin–orbit coupling.", "The remaining notes are on the crystal's structure and ground state.", "The gap of a halide in r²SCAN+rVV10 is typically 25 to 35% too narrow, by our tests.", "With spin–orbit coupling a gap in r²SCAN+rVV10 is usually too narrow, so it needn't be nearer the real one than the gap without."], "caution": "Some of these results are doubtful; see the notes after them.", "values": {"conductivity_W_per_m_K": null}, "structure": {"cell": {"a": 8.112, "b": 14.046, "c": 8.109, "beta": 109.51}, "sites": [["K", "4i", 0.2597, 0, 0.7445], ["K", "8j", 0.2421, 0.3275, 0.7441], ["I", "2a", 0, 0, 0], ["Br", "2d", 0, 0.5, 0.5], ["Br", "4g", 0, 0.3331, 0], ["Br", "4h", 0, 0.1636, 0.5]], "relaxed_in": "r²SCAN+rVV10", "starting_structure": "a calculated one from the Alexandria database"}, "ground_state": {"method": "r²SCAN+rVV10", "program": "dft", "energy_above_hull_meV_per_atom": 5, "magnetic_order": "none"}, "notes_on_the_results": {"notes": ["The conductivity isn't settled, since in displacements as large as thermal motion's at 300 K the cubic forces are 32.8% of the harmonic ones, and we trust force constants of the lattice at rest only up to 30%. Its phonons' widths are on average 4.1% of their frequencies. The fitted force constants give no imaginary phonon.", "The solution itself came to 1.89 W/(m K), as a mean over directions. That and the figures below may be far off, and count as no values. In our tests, crystals that were too anharmonic mostly came out at 0.4 to 0.9 times their measured conductivities, but CuI at 4 times. The force constants were fitted to the forces in 118 randomly displaced supercells, with Born charges found by perturbation theory with r²SCAN.", "By direction, the solution came to 1.95 W/(m K) along a, 1.78 along b and 2.00 along c, and its principal values are 1.78, 1.83 and 2.04. The lowest lies along b.", "The heat capacity is 1.12 MJ/(m³ K). In displacements as large as classical thermal motion's, the cubic forces are 33% of the harmonic ones. The strongest bonds set that figure, which says little of a loosely held atom. Over all the modes, most of which carry little heat, the phonons' widths are on average 4.1% of their frequencies, and would be 2.0% without four-phonon scattering. Four-phonon collisions make 19% of the scattering of those that carry the heat.", "Half of the heat is carried by phonons below 36 cm⁻¹, and nine tenths below 66, in a spectrum that reaches 166. Half is carried by free paths of over 14 nm, in modes that hold 3.9% of the heat capacity. Half is carried by phonons that are faster than 1.5 km/s, and half by those that live longer than 8.3 ps. These medians follow whichever modes still carry the heat, so more scattering can raise them.", "By frequency, in steps of 10 cm⁻¹ from zero, the shares of the heat are 5, 14, 17, 20, 18, 11, 7 and 4%, with 3% above 80. By branch, counted from the lowest at each wavevector, the first 6 carry 28, 20, 15, 5, 6 and 5%, and the other 30 together 22%.", "These are the 8 modes with the largest shares of the heat on this mesh of 810 wavevectors, each with its number of equivalent wavevectors, its frequency, speed and lifetime, and their joint share: branch 1 at q = (0, 1/5, 0), ×2, 6 cm⁻¹, 1.3 km/s, 300 ps, 1.3%; branch 3 at q = (0, 0, 1/9), ×2, 14 cm⁻¹, 2.8 km/s, 64 ps, 1.3%; branch 3 at q = (1/9, 0, 0), ×2, 14 cm⁻¹, 2.8 km/s, 60 ps, 1.2%; branch 2 at q = (1/9, 0, −1/9), ×2, 7 cm⁻¹, 1.3 km/s, 250 ps, 1.1%; branch 1 at q = (1/9, 1/5, 0), ×4, 9 cm⁻¹, 1.5 km/s, 100 ps, 1.0%; branch 1 at q = (0, 1/5, 1/9), ×4, 9 cm⁻¹, 1.5 km/s, 100 ps, 1.0%; branch 1 at q = (1/9, 0, −1/9), ×2, 7 cm⁻¹, 1.3 km/s, 230 ps, 1.0%; branch 1 at q = (1/9, 1/5, 1/9), ×4, 12 cm⁻¹, 1.2 km/s, 110 ps, 0.6%. The modes nearest Γ also stand for the longer waves that the mesh misses, so their shares, and those of the lowest frequencies, depend on the mesh. The four-phonon rates are sampled at random, so the lifetime and share of a mode that is scattered mostly that way can be far off.", "It would be 26% higher without four-phonon scattering, the same with one isotope of each element, and the same by relaxation times. Tunnelling between modes gives 13% of it, or 0.24 W/(m K), which is left out of the shares of the heat above. Our own correction for the longest sound waves, which phono3py's mesh samples poorly, gives 5% of the conductivity. In grains of 100 nm, whose walls scatter every phonon, it is 1.55 W/(m K), or 82% as much. That includes 0.24 W/(m K) of tunnelling, which was calculated again with the walls' scattering added to the modes' widths. Of the heat in those grains, tunnelling aside, half is carried below 40 cm⁻¹ and nine tenths below 68, and the lowest three branches carry 56%. With tunnelling, the conductivity within such a grain is 1.61 W/(m K) along a, 1.45 along b and 1.64 along c. Tunnelling isn't calculated again for the mean values without four-phonon scattering and with one isotope of each element, but is held at 0.24 W/(m K).", "By the fitted force constants, the lowest optical mode at Γ is 53 cm⁻¹, with 48% of its kinetic energy on I, 31% on Br (14% on Br2) and 21% on K (12% on K2); and the lowest mode of the waves that double the cell, at the zone-boundary point q = (1, 0, 0) ≡ (0, 1, 0), is 29 cm⁻¹, with 38% of its kinetic energy on I, 37% on Br (19% on Br1) and 25% on K (18% on K1). Under 40 cm⁻¹ the fit can be off by tens of cm⁻¹, and can hide a weak instability. A mode can be low because its atoms are heavy, so these shares needn't show which atom is held most loosely.", "At 300 K its phonons are strongly damped. Heat then also shifts their frequencies, which is left out, and can change the value by a third or more. This cell is nearly made up of copies of a smaller one, whose branches it folds together, so tunnelling's share isn't settled. In our test, on structures that a learned potential relaxed and with its forces, practically pure MgO, Si and AlN in cells of 16 to 64 atoms got 11 to 25% less conductivity than in their own cells, and up to 22% of it counted as tunnelling, against under 1%.", "A separate calculation of its harmonic spectrum, by frozen waves, found no imaginary mode at its own wavevectors."]}, "run_times": {"this_property": ["Drawing of randomly displaced supercells: 1 s on 4 vCPUs (AMD EPYC).", "r²SCAN+rVV10 single point, 114 runs: from 5 s (36 atoms, 4 k-points) to 51 s (60 atoms, 4 k-points) on 16 vCPUs, summing to 22 min.", "r²SCAN+rVV10 single point, 8 runs: from 8 s (36 atoms, 2 k-points) to 12 s (60 atoms, 1 k-point) on 4 vCPUs (AMD EPYC), summing to 74 s.", "r²SCAN DFPT permittivity and Born charges with their ground state (12 atoms, 3×3×3 k-mesh, further k-points of its own for the field's response): 7 s on 16 vCPUs (AMD EPYC).", "phono3py and FourPhonon, phonon Boltzmann transport with three-phonon scattering and randomly sampled four-phonon processes, after a fit of force constants to given forces (12 atoms, 810 three-phonon q-points): 6.1 min on 16 vCPUs (AMD EPYC).", "Together these used 7.7 vCPU-hours."]}}